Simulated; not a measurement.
{"formula": "BaCuScS3", "space_group": "Cmcm", "property": "point defect", "of": {"defect": "S vacancy", "site": ["S", "8f", 0, 0.3732, 0.5544]}, "method": {"name": "r²SCAN supercell at one k-point, searched from several starting structures in PBEsol, corrected for its size, and set against HSE06's band edges", "program": "VASP 6.6.1, with our DFT code for the band edges and the permittivity, and pydefect 0.10.1 for the correction", "known_error": "Seven anion vacancies' levels were 0.6 eV from measured ones on average; formation energies were 0.5 eV off for Schottky and Frenkel pairs, nearly all in halides, and a like calculation of neutral oxygen vacancies was 0.8 eV off."}, "notes": ["The remaining notes are on the crystal's structure and ground state.", "r²SCAN puts Cu's and Ag's filled d levels too high, so such a compound's gap is typically 0.6 to 1.1 eV too narrow, and can close."], "caution": "Some of these results are doubtful; see the notes after them.", "structure": {"cell": {"a": 3.894, "b": 13.446, "c": 9.804}, "sites": [["Ba", "4c", 0, 0.256, 0.25], ["Cu", "4c", 0, 0.5329, 0.25], ["Sc", "4a", 0, 0, 0], ["S", "4c", 0, 0.9375, 0.25], ["S", "8f", 0, 0.3732, 0.5544]], "relaxed_in": "r²SCAN", "starting_structure": "a calculated one from the Materials Project"}, "values": {"host_band_gap_eV": 1.77, "stable_charges": [2, 1, 0], "further_charges_may_be_stable": true, "transition_levels": [{"charges": "+2/+1", "above_valence_band_eV": 1.14, "below_conduction_band_eV": 0.64}, {"charges": "+1/0", "above_valence_band_eV": 1.33, "below_conduction_band_eV": 0.44}], "formation_energy_with_fermi_level_at_valence_band_top_eV": {"+2": 0.06, "+1": 1.2, "0": 2.52}, "formation_energy_with_fermi_level_in_mid_gap_eV": 1.83, "growth_for_these_energies": {"favours_the_defect": "most", "chemical_potentials_from_elements_at_0_K_eV": {"S": -1.52}, "in_equilibrium_with": ["elemental Cu", "solid Ba₃Sc₂S₆ from our own calculations", "solid BaSc₂S₄ (structure by analogy)"]}, "opposite_growth": {"chemical_potentials_from_elements_at_0_K_eV": {"S": 0.0}, "in_equilibrium_with": ["elemental S"], "adds_to_formation_energy_eV": 1.52}, "unpaired_electrons": {"+2": 0, "+1": 1, "0": 0}, "capture_of_a_carrier": {"charge_before": 1, "captures": "hole", "zero_phonon_line_eV": 1.13, "relaxation_energy_eV": 0.61, "mean_phonon_energy_meV": 23, "huang_rhys_factor": 26.5, "classical_barrier_to_nonradiative_capture_eV": 0.11, "emission_peak_if_radiative_eV": 0.53, "emission_width_at_300_K_eV": 0.43}}, "ground_state": {"method": "r²SCAN", "program": "our DFT code", "energy_above_hull_meV_per_atom": 0, "magnetic_order": "none"}, "notes_on_the_results": {"notes": ["Charges from +2 to 0 were calculated, in a supercell of 60 atoms whose images lie 9.8 Å apart. There, at one mean-value k-point, away from Γ, VASP relaxed seven defect structures with PBEsol, and then, with r²SCAN, the best at each charge that the defect held. A relaxation stops, often at its first step in the second functional, once it is predicted to gain under 4 meV more in the first or 8 meV in the second, and that gain is counted. One that runs out of steps may have up to 50 meV left. The size correction (after Kumagai and Oba) uses a static permittivity of 13.6 to 19.8 by axis. Of two sites it is on the one that is lowest at a charge of +2, by 0.41 eV in PBEsol. Its other charges were started only there, and on another site its levels may differ.", "Aligned by the mean electrostatic potential, HSE06's valence-band top lies 0.56 eV below r²SCAN's, and its conduction-band bottom 0.15 eV above r²SCAN's, whose gap is 1.06 eV with the supercell's settings. Unless it is said below, a deep level stays put while those edges move, so its depth changes by that edge's shift.", "At a charge of +2, its nearest Cu (at first 2.30 Å away) moves about 0.5 Å outwards, and its 2 nearest Sc (at first 2.64 Å away) move about 0.35 Å outwards. At a charge of +1, with one unpaired electron and 55% of the atoms' spin on two Sc and one Cu, its nearest Cu (at first 2.30 Å away) moves by under 0.05 Å on average, and its 2 nearest Sc (at first 2.64 Å away) move about 0.2 Å outwards. At a charge of 0, its nearest Cu (at first 2.30 Å away) moves about 0.45 Å inwards, and its 2 nearest Sc (at first 2.64 Å away) move about 0.05 Å outwards.", "At a charge of +1 the defect can capture a hole from the valence-band top, which frees 1.13 eV. The atoms then move, by 4.6 amu^½ Å in mass-weighted distance, and give 0.61 eV to phonons, so the emission peaks at 0.53 eV. Of that relaxation, 0.15 eV is the correction for the cell's size, mostly for the ions' polarisation beyond it. The motion and its forces are only those within the cell. By the forces that set off that motion, the phonons' mean energy is 23 meV, and so the Huang–Rhys factor is 26. That makes the band 0.28 eV wide at half its height in the cold, and 0.43 eV at 300 K. The two states' parabolas cross 0.11 eV up, which is the classical barrier to capture without light. Any error in HSE06's gap passes into these energies. Stiff modes rule the phonons' mean energy, so the Huang–Rhys factor is a lower bound. In our tests in GaN, this method's emission peaks were 0.15 to 0.9 eV too low.", "No run was made at a negative charge, since the search stops where PBEsol shows no level of the defect's own for more electrons, so such a state isn't ruled out.", "The charge +1 is stable by only 0.10 eV, which is within this method's error, so it may not be stable at all."]}, "run_times": {"this_property": ["Our DFT code, r²SCAN single point (12 atoms, 48 k-points): 8 s on 4 vCPUs (AMD EPYC).", "Our DFT code, HSE06 single point with band energies (12 atoms, 81 k-points, bands at 1 k-point): 2.0 min on 16 vCPUs (AMD EPYC).", "Our DFT code, r²SCAN single point with band energies (12 atoms, 96 k-points, bands at 4 k-points): 14 s on 4 vCPUs (AMD EPYC).", "Our DFT code, r²SCAN DFPT Γ-point phonons, permittivity and Born charges with their ground state (12 atoms, 96 k-points, further k-points of its own for the field's response): 51 s on 16 vCPUs (AMD EPYC).", "pydefect, finite-size charge corrections, 9 runs: 2 to 3 s each on 4 vCPUs, summing to 21 s.", "Its runs, timed or not, include those on the perfect crystal, and any on an element, but not those behind its hull of competing phases."]}}